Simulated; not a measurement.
{"fragment": "CpH", "formula": "C5H6", "abbreviations": {"CpH": "cyclopentadiene, C5H6"}, "face": "Mo(111)", "about": "Part of a network of reactions for the thermal atomic layer deposition of Mo on itself. The slab was cut from the crystal at rev-vdW-DF2's lattice (a = 3.149 Å), and is 9.7 Å thick, with its lowest 50% of atoms held. In rev-vdW-DF2 its surface energy is 8% above that of the lowest face that was tried, (110). In rev-vdW-DF2's tests of this slab with Cl, CO and an adatom, a finer k-mesh than the energies' moved an energy of adsorption by up to 0.03 eV (1.5%), a wider cell (where the site was the same) by 0.010 eV (0.6%), and more held layers by 0.06 eV (3.7%), where the percentages are of those energies' mean size.", "method": "Plane-wave PAW DFT. rev-vdW-DF2 made the structures and vibrations, from starts that learned potentials proposed, and r²SCAN+rVV10, optB88-vdW and RPBE are single points on those structures. optB88-vdW is close kin to rev-vdW-DF2, so their agreement shows little, and RPBE has no dispersion, so it binds large fragments too weakly. A star marks what is adsorbed. Each fragment is alone in its cell on a clean face, where a film that grows is crowded and rough. Energies are electronic, with no zero-point energy unless they say so. The slab is Mo84, with its lowest 42 atoms held, in a cell of 1.20 nm² by 27.5 Å, with a dipole correction. Its k-mesh is 2×2 shifted for structures and 3×3 shifted for energies, which are extrapolated from a Gaussian smearing of 0.2 eV. Each energy had a search for lower electronic states. rev-vdW-DF2's also tested for a magnet, and the other methods have spin only where it found one. Free molecules and solids were relaxed in rev-vdW-DF2 too, in cells and meshes of their own, and each method has one cutoff for them and the slab. Atoms count as bonded within 1.22 times the sum of their covalent radii plus 0.1 Å, and hollows of different stacking aren't told apart. Wavenumbers are with the slab held still, so by the reduced mass the stretch of a bond to one of its atoms is too low, by up to about half where that atom is much the lighter.", "search": "The learned potential PET-MAD relaxed 112 starts, which were made by docking it at random sites. It then tried 96 changes to the lowest. Another learned potential relaxed 144 more starts. DFT relaxed 2 of the proposed structures.", "known_errors": ["Against 9 binding energies of H, O and small molecules on Ru, Rh and Ir, derived from measurements, the mean absolute error was 0.33 eV (29% of the mean size) in rev-vdW-DF2, 0.49 (43%) in r²SCAN+rVV10, 0.33 (29%) in optB88-vdW and 0.29 (25%) in RPBE. In rev-vdW-DF2, all of them were too strong. RPBE's error is mostly that of NH₃ and two alkanes, which it binds too weakly or not at all. In rev-vdW-DF2, 7 differences between them of over 0.2 eV (0.61 on average) were 25% off, and 100% had the right sign. So rev-vdW-DF2 missed our pass mark (0.2 eV and 25%, with differences under 50% off and 85% right in sign). Trends between faces are barely tested. No measured case had a halogen, a precursor or a large ligand, or was on Mo or a compound.", "A random 75 early fragments were searched again, about three times as hard and from another seed. In rev-vdW-DF2 that found a state over 0.1 eV lower (3% of a mean formation energy) in 6 of them, by at most 0.8 eV. The larger ones among them had had about 50 to 65 starts on PET-MAD, where later ones have 112."], "first_starts_that_became_something_else_on_PET-MAD": {"cyclo[CCHCH2CHCH]* + H*": 2, "(Cp)* + H*": 1}, "adsorption_energy_eV": {"reaction": "CpH(g) → CpH*", "rev-vdW-DF2": -2.31, "r²SCAN+rVV10": -2.59, "optB88-vdW": -2.22, "RPBE": -1.0, "range": "1.59 eV, 78% of their mean size (0.37 eV without RPBE)", "signs": "agree"}, "formation_energy_eV": {"reaction": "5 CH4(g) → CpH* + 7 H2(g)", "rev-vdW-DF2": 3.69, "r²SCAN+rVV10": 4.18, "optB88-vdW": 3.75, "RPBE": 5.5, "range": "1.81 eV, 42% of their mean size (0.49 eV without RPBE)", "signs": "agree"}, "desorption": {"about": "Whole, by detailed balance with an ideal gas, assuming that every collision sticks with no barrier, on 15 sites a nm². It may react sooner. The adsorbate's atoms vibrate harmonically on a rigid slab, with imaginary modes and those under 50 cm⁻¹ raised to that, which understates the entropy of what is loosely bound.", "°C": [200, 300, 400], "rev-vdW-DF2_zero_point_change_on_adsorbing_eV": -0.04, "free_energy_of_adsorption_at_10_Pa_eV": {"rev-vdW-DF2": [-1.0, -0.72, -0.44], "r²SCAN+rVV10": [-1.28, -1.0, -0.72], "optB88-vdW": [-0.91, -0.63, -0.36], "RPBE": [0.31, 0.59, 0.86]}, "log10_rate_constant_per_s": {"rev-vdW-DF2": [-6.6, -2.4, 0.6], "r²SCAN+rVV10": [-9.6, -4.8, -1.5], "optB88-vdW": [-5.7, -1.6, 1.2], "RPBE": [7.3, 9.1, 10.4], "range": [16.9, 13.9, 11.9], "range_without_RPBE": [3.9, 3.2, 2.7]}}, "in_rev-vdW-DF2": {"bonded": "C to 1 Mo (×2); C to 2 Mo (×2)", "bonds_to_the_slab_Å": {"C1–Mo(s)": [2.55], "C3–Mo(s)": [2.23, 2.43], "C5–Mo(s)": [2.33, 2.35], "C10–Mo(s)": [2.33]}, "own_bonds_Å": {"C1–C3": 1.46, "C3–C5": 1.5, "C5–C7": 1.54, "C1–C10": 1.4, "C7–C10": 1.52}, "bader_charge_e": -0.87, "bader_charges_e": {"C1": -0.12, "C3": -0.31, "C5": -0.34, "C7": 0.04, "C10": -0.2}, "work_function_eV": {"clean": 4.27, "with_it": 3.89}, "d_band_centre_of_the_bonded_atoms_when_clean_eV": -0.12, "largest_move_of_a_slab_atom_Å": 0.15, "wavenumbers_cm-1": "107 141 174 214 239 337 388 535 649 701 755 783 834 858 913 929 960 967 1001 1039 1115 1144 1179 1233 1292 1392 1418 2652 2784 2854 2938 3039 3096", "poses_and_their_eV_above_it_on_the_structures_mesh": [["C to 1 Mo (×2); C to 2 Mo (×2)", 0.0], ["C to 2 Mo (×2); C to 1 Mo (×2)", 0.27]], "structure_Å": "C1 0.00 0.00 1.91; H2 -0.49 0.97 2.01; C3 -0.73 -1.21 1.53; H4 -1.74 -1.38 2.01; C5 0.27 -2.33 1.61; H6 -0.18 -3.27 2.00; C7 1.48 -1.79 2.41; H8 2.45 -2.17 2.05; H9 1.40 -2.06 3.48; C10 1.33 -0.28 2.27; H11 1.94 0.42 2.84; Mo(s) 1.74 0.49 0.11; Mo(s) -0.04 -1.53 -0.57; Mo(s) -2.64 -1.00 0.06; Mo(s) 0.85 -3.97 0.06"}, "run_times": ["a search for a fragment's poses with the learned potential PET-MAD (95 atoms): 360 s on 16 vCPUs (Intel Xeon).", "relaxations with a learned potential, and not DFT (95 atoms): 19 s on one shared H100.", "rev-vdW-DF2 relaxation of a slab, 3 runs (84 to 95 atoms): 71 to 517 s each on 16 vCPUs (AMD EPYC, Intel Xeon).", "rev-vdW-DF2 single point on a slab, with a search for lower electronic states, 3 runs (84 to 95 atoms): 73 to 595 s each on 16 vCPUs (AMD EPYC, Intel Xeon).", "r²SCAN+rVV10 single point on a slab, with a search for lower electronic states, 2 runs (84 to 95 atoms): 220 to 301 s each on 16 vCPUs (AMD EPYC).", "optB88-vdW single point on a slab, with a search for lower electronic states, 2 runs (84 to 95 atoms): 70 to 100 s each on 16 vCPUs (AMD EPYC).", "RPBE single point on a slab, with a search for lower electronic states, 2 runs (84 to 95 atoms): 80 to 106 s each on 16 vCPUs (AMD EPYC, Intel Xeon).", "rev-vdW-DF2 force constants of an adsorbate by finite differences in the DFT code, 2 runs (95 atoms): 882 to 2,557 s each on 16 vCPUs (AMD EPYC, Intel Xeon)."]}